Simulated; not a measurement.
{"formula": "Ba2Sn3O8", "space_group": "C2/m", "property": "Seebeck coefficient against doping and temperature", "of": {"carriers": "holes"}, "method": {"name": "Boltzmann equation at a constant relaxation time, on r²SCAN's bands with spin–orbit coupling", "program": "The DFT code and BoltzTraP2 26.3.1"}, "notes": ["BoltzTraP2 interpolated the bands from 207 k-points that symmetry leaves distinct, and misses further points near the edges by about 1 meV.", "Each mass is that of one parabolic band with as many holes and the same conductivity or Seebeck coefficient.", "The values without an axis are for grains of all orientations side by side. In so low a symmetry the axes are the conductivity's principal ones, which are found anew at each doping and temperature.", "While one sign of carrier conducts, the coefficient depends on how the relaxation time changes with energy, and not on its length. The second set of values has scattering in proportion to the density of states, which in doped crystals missed measurements by more, nearly always falling short, and sometimes had the wrong sign.", "Doping only moves the Fermi level in the static crystal's bands, which is crude at 10²¹ per cm³. Phonon drag and polarons are left out, and whether the crystal can be so doped or so heated isn't calculated.", "The remaining notes are on the crystal's structure and ground state.", "The gap in r²SCAN is typically 20 to 30% too narrow, by our tests."], "caution": "Some of these results are doubtful; see the notes after them.", "structure": {"cell": {"a": 12.628, "b": 6.49, "c": 5.475, "beta": 110.01}, "sites": [["Ba", "4i", 0.2822, 0, 0.832], ["Sn", "2a", 0, 0, 0], ["Sn", "4h", 0, 0.2594, 0.5], ["O", "4i", 0.0914, 0, 0.4031], ["O", "4i", 0.3966, 0, 0.5215], ["O", "8j", 0.0929, 0.2169, 0.8853]], "relaxed_in": "r²SCAN", "starting_structure": "a calculated one, made by putting other elements into a structure from the Materials Project or the Crystallography Open Database and relaxing it with the learned potential PET-OMat"}, "values": {"net_doping_per_cm3": [1e+18, 1e+19, 1e+20, 1e+21], "seebeck_coefficient_microvolt_per_K": {"300 K": [662, 464, 267, 84], "600 K": [731, 533, 335, 145], "900 K": [779, 580, 383, 190]}, "seebeck_coefficient_with_scattering_by_density_of_states_microvolt_per_K": {"300 K": [629, 431, 237, 56], "600 K": [694, 496, 298, 102], "900 K": [734, 536, 338, 141]}, "seebeck_coefficient_by_axis_microvolt_per_K": {"best conducting": {"300 K": [664, 466, 268, 81], "600 K": [725, 527, 329, 134], "900 K": [765, 567, 369, 173]}, "second": {"300 K": [661, 462, 265, 78], "600 K": [721, 522, 324, 130], "900 K": [767, 569, 371, 182]}, "third": {"300 K": [646, 448, 259, 159], "600 K": [828, 630, 435, 255], "900 K": [874, 676, 478, 274]}}, "conductivity_over_relaxation_time_1e18_per_ohm_m_s": {"300 K": [0.01, 0.1, 1.0, 8.8], "600 K": [0.0081, 0.081, 0.8, 6.9], "900 K": [0.0061, 0.061, 0.6, 5.4]}, "conductivity_over_relaxation_time_by_axis_1e18_per_ohm_m_s": {"best conducting": {"300 K": [0.019, 0.19, 1.9, 16], "600 K": [0.015, 0.15, 1.4, 12], "900 K": [0.01, 0.1, 1.0, 8.9]}, "second": {"300 K": [0.011, 0.11, 1.1, 8.9], "600 K": [0.008, 0.08, 0.78, 6.5], "900 K": [0.0057, 0.057, 0.56, 4.8]}, "third": {"300 K": [0.0017, 0.016, 0.15, 1.3], "600 K": [0.0018, 0.018, 0.18, 2.0], "900 K": [0.0022, 0.022, 0.22, 2.3]}}, "fermi_level_below_the_valence_band_top_eV": {"300 K": [-0.14, -0.08, -0.02, 0.08], "600 K": [-0.33, -0.22, -0.09, 0.05], "900 K": [-0.55, -0.38, -0.19, 0.0]}, "conductivity_mass_in_electron_masses": {"300 K": [2.7, 2.7, 2.8, 3.2], "600 K": [3.5, 3.5, 3.5, 4.1], "900 K": [4.6, 4.6, 4.7, 5.3]}, "seebeck_mass_in_electron_masses": {"300 K": [3.7, 3.7, 3.6, 2.9], "600 K": [3.2, 3.2, 3.1, 2.9], "900 K": [3.0, 3.0, 3.0, 2.9]}, "highest_power_factor_over_relaxation_time_1e10_W_per_m_K2_s": {"300 K": 9.1, "600 K": 15, "900 K": 19}, "doping_at_that_power_factor_per_cm3": {"300 K": 3e+20, "600 K": 7e+20, "900 K": 1e+21}, "seebeck_coefficient_at_that_power_factor_microvolt_per_K": {"300 K": 171, "600 K": 178, "900 K": 190}, "gap_of_these_bands_eV": 2.85}, "ground_state": {"method": "r²SCAN", "program": "dft", "energy_above_hull_meV_per_atom": 46, "magnetic_order": "none"}, "notes_on_the_results": {"notes": ["The bands have a gap of 2.85 eV, against a gap of 2.85 eV without spin–orbit coupling.", "Within 0.3 eV of their top, the valence bands have maxima at a point near k = (0, 0.53, 0) (2 valleys) and at a point near k = (0.99, 0.32, −0.5) (2 valleys, 0.28 eV lower). Here k is in the reciprocal axes of the conventional cell. Valleys with a barrier of under 15 meV between them count as one.", "The highest power factor is sought among the dopings of 10¹⁷ to 10²¹ per cm³ that give the coefficient the carriers' own sign, and leave the Fermi level within 0.5 eV of the gap. At 900 K it is still rising at one of those limits."], "on_the_method": {"known_error": "In our only tests with gaps over 1 eV in r²SCAN, on three oxides and TiCoSb, whose gaps reach 2.2 eV, it fell short of all 14 measured coefficients, typically by a third."}}, "run_times": {"this_property": ["r²SCAN+SOC single point with band energies, 3 runs (13 atoms, 48 k-points): from 15 s (bands at 41 k-points) to 33 s (bands at 147 k-points) on 16 vCPUs (AMD EPYC), summing to 66 s.", "BoltzTraP2, band interpolation and Boltzmann transport (13 atoms, 13 bands, 207 irreducible k-points): 5 s on 4 vCPUs (AMD EPYC).", "BoltzTraP2, band interpolation and search for valleys (13 atoms, 13 bands, 207 irreducible k-points): 2 s on 4 vCPUs (AMD EPYC).", "Together these used 18 vCPU-minutes."]}}